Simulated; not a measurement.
{"formula": "AgF", "space_group": "Fm-3m", "property": "the optical frequencies, with the atoms that move in each", "method": {"name": "lattice dynamics at Γ, starting from the crystal as relaxed in vdW-DF3-opt2", "program": "VASP 6.6.1", "run_in": "vdW-DF3-opt2", "as_run": ["VASP calculated the vibrations at Γ from displacements in vdW-DF3-opt2, for the relaxed crystal."], "in_general": "The harmonic frequencies at the zone centre of the primitive cell are calculated in the ground state's own method and magnetic order, for a metal or an insulator. They leave out the longitudinal shift, anharmonicity and the rest of the zone, so they can't show that a crystal is stable. Against 15 or more crystals' measurements, r²SCAN's and HSE06's highest frequency was typically 2 or 3% off, more if soft. Our DFT code gives the force constants, or VASP the forces on displaced atoms, from which our own scripts take them. The scripts impose the crystal's symmetry and the acoustic sum rule, and find the modes."}, "notes": ["VASP calculated the vibrations at Γ from displacements in vdW-DF3-opt2, for the relaxed crystal."], "values": {"lowest_optical_vibration_at_Γ_in_cm⁻¹": 186, "highest_vibration_at_Γ_without_the_longitudinal_shift_in_cm⁻¹": 186}, "structure": {"cell": {"a": 4.936}, "sites": [["Ag", "4a", 0, 0, 0], ["F", "4b", 0.5, 0.5, 0.5]], "relaxed_in": "vdW-DF3-opt2", "starting_structure": "a measured one from the Crystallography Open Database"}, "notes_on_the_results": {"notes": ["Optical vibrations at Γ in cm⁻¹: 186 (×3). Its kinetic energy is 85% F and 15% Ag.", "Each element's frequency in cm⁻¹, if one of its atoms moved in every primitive cell, all in step, with the other atoms held, as a root mean square over sites and directions: Ag 72 and F 171. That leaves out the forces between an atom and its own copies, the nearest 3.5 Å away, so an atom that moved alone could be far faster. The root mean square of all the frequencies at Γ, with the three acoustic ones as zero, is 131 cm⁻¹."]}, "run_times": {"this_calculation": ["VASP, vdW-DF3-opt2 forces in one displaced cell for Γ phonons, 2 runs (2 atoms, 19×19×19 k-mesh): 68 to 81 s each on 16 vCPUs."]}}